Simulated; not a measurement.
{"fragment": "HCO", "formula": "CHO", "face": "Ru(10-15)", "about": "Part of a network of reactions for the thermal atomic layer deposition of Ru on itself. The slab was cut from the crystal at rev-vdW-DF2's lattice (a = 2.711, c = 4.276 Å), and is 7.2 Å thick, with its lowest 50% of atoms held. It has narrow (0001) terraces, between steps of both close-packed sorts. In rev-vdW-DF2's tests of this slab with Cl, CO and an adatom, a finer k-mesh than the energies' moved an energy of adsorption by up to 0.01 eV (0.6%), a wider cell (where the site was the same) by 0.01 eV (0.6%), and more held layers by 0.13 eV (7.0%), where the percentages are of those energies' mean size.", "method": "Plane-wave PAW DFT. rev-vdW-DF2 made the structures and vibrations, from starts that learned potentials proposed, and r²SCAN+rVV10, optB88-vdW and RPBE are single points on those structures. optB88-vdW is close kin to rev-vdW-DF2, so their agreement shows little, and RPBE has no dispersion, so it binds large fragments too weakly. A star marks what is adsorbed. Each fragment is alone in its cell on a clean face, where a film that grows is crowded and rough. Energies are electronic, with no zero-point energy unless they say so. The slab is Ru80, with its lowest 40 atoms held, in a cell of 1.35 nm² by 22.5 Å, with a dipole correction. Its k-mesh is 2×2 shifted for structures and 3×3 for energies, which are extrapolated from a Gaussian smearing of 0.2 eV. Each energy had a search for lower electronic states. rev-vdW-DF2's also tested for a magnet, and the other methods have spin only where it found one. Free molecules and solids were relaxed in rev-vdW-DF2 too, in cells and meshes of their own, and each method has one cutoff for them and the slab. Atoms count as bonded within 1.22 times the sum of their covalent radii plus 0.1 Å, and hollows of different stacking aren't told apart. Wavenumbers are with the slab held still, so by the reduced mass the stretch of a bond to one of its atoms is too low, by up to about half where that atom is much the lighter.", "search": "The learned potential PET-MAD relaxed 40 starts, which were made by docking it at random sites. It then tried 16 changes to the lowest. Another learned potential relaxed 96 more starts. DFT relaxed 5 of the proposed structures.", "known_errors": ["Against 9 binding energies of H, O and small molecules on Ru, Rh and Ir, derived from measurements, the mean absolute error was 0.33 eV (29% of the mean size) in rev-vdW-DF2, 0.49 (43%) in r²SCAN+rVV10, 0.33 (29%) in optB88-vdW and 0.29 (25%) in RPBE. In rev-vdW-DF2, all of them were too strong. RPBE's error is mostly that of NH₃ and two alkanes, which it binds too weakly or not at all. In rev-vdW-DF2, 7 differences between them of over 0.2 eV (0.61 on average) were 25% off, and 100% had the right sign. So rev-vdW-DF2 missed our pass mark (0.2 eV and 25%, with differences under 50% off and 85% right in sign). Trends between faces are barely tested. No measured case had a halogen, a precursor or a large ligand, or was on Mo or a compound.", "A random 75 early fragments were searched again, about three times as hard and from another seed. In rev-vdW-DF2 that found a state over 0.1 eV lower (3% of a mean formation energy) in 6 of them, by at most 0.8 eV. The larger ones among them had had about 50 to 65 starts on PET-MAD, where later ones have 112."], "first_starts_that_became_something_else_on_PET-MAD": {"CO* + H*": 9}, "formation_energy_eV": {"reaction": "CH4(g) + H2O(g) → HCO* + 2.5 H2(g)", "rev-vdW-DF2": 0.64, "r²SCAN+rVV10": 0.65, "optB88-vdW": 0.71, "RPBE": 1.53, "range": "0.89 eV, 101% of their mean size (0.07 eV without RPBE)", "signs": "agree"}, "in_rev-vdW-DF2": {"bonded": "C to 3 Ru; H to 1 Ru; O to 2 Ru", "bonds_to_the_slab_Å": {"C1–Ru(s)": [2.08, 2.08, 2.25], "H2–Ru(s)": [1.89], "O3–Ru(s)": [2.16, 2.16]}, "own_bonds_Å": {"C1–H2": 1.2, "C1–O3": 1.37}, "bader_charge_e": -0.82, "bader_charges_e": {"C1": 0.17, "H2": -0.0, "O3": -0.99}, "work_function_eV": {"clean": 4.87, "with_it": 4.87}, "d_band_centre_of_the_bonded_atoms_when_clean_eV": -1.45, "largest_move_of_a_slab_atom_Å": 0.05, "wavenumbers_cm-1": "256 263 350 363 496 588 955 1366 1999", "poses_and_their_eV_above_it_on_the_structures_mesh": [["C to 3 Ru; H to 1 Ru; O to 2 Ru", 0.0], ["C to 2 Ru; O to 2 Ru", 0.14], ["C to 1 Ru; O to 1 Ru", 0.27], ["C to 1 Ru; O to 1 Ru", 0.33]], "structure_Å": "C1 0.00 0.00 0.08; H2 -0.95 -0.10 0.80; O3 1.07 0.12 0.92; Ru(s) -0.01 1.40 -1.46; Ru(s) 0.29 -1.37 -1.46; Ru(s) -2.10 -0.23 -0.71; Ru(s) 2.26 1.60 -0.10; Ru(s) 2.55 -1.08 -0.10"}, "run_times": ["a search for a fragment's poses with the learned potential PET-MAD (83 atoms): 184 s on 16 vCPUs (AMD EPYC).", "relaxations with a learned potential, and not DFT (83 atoms): 16 s on one shared H100.", "rev-vdW-DF2 relaxation of a slab, 6 runs (80 to 83 atoms): 45 to 502 s each on 16 vCPUs (AMD EPYC, Intel Xeon).", "rev-vdW-DF2 single point on a slab, with a search for lower electronic states, 3 runs (80 to 83 atoms): 29 to 1,121 s each on 16 vCPUs (AMD EPYC, Intel Xeon).", "r²SCAN+rVV10 single point on a slab, with a search for lower electronic states, 2 runs (80 to 83 atoms): 156 to 246 s each on 16 vCPUs (AMD EPYC).", "optB88-vdW single point on a slab, with a search for lower electronic states, 2 runs (80 to 83 atoms): 54 to 59 s each on 16 vCPUs (AMD EPYC).", "RPBE single point on a slab, with a search for lower electronic states, 2 runs (80 to 83 atoms): 37 to 90 s each on 16 vCPUs (AMD EPYC).", "rev-vdW-DF2 force constants of an adsorbate by finite differences in the DFT code (83 atoms): 762 s on 16 vCPUs (Intel Xeon)."]}